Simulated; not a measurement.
{"formula": "KAlH4P4O14", "space_group": "P-1", "property": "pair of antisites", "of": {"defect": "Al and K on each other's sites", "charge": 0}, "method": {"name": "r²SCAN+rVV10 supercell, relaxed in a fixed cell", "program": "dft", "known_error": "It wasn't checked against measurement; in our tests larger cells changed it by up to 0.52 eV, and may change it by more where the two atoms aren't neighbours or leave their sites."}, "notes": ["Only the neutral defect was calculated, though in a crystal with a gap a charged one may cost less.", "The remaining notes are on the crystal's structure and ground state.", "The gap in r²SCAN+rVV10 is typically 20 to 30% too narrow, by our tests."], "values": {"energy_to_exchange_two_nearby_atoms_eV": null}, "structure": {"cell": {"a": 4.849, "b": 7.377, "c": 7.648, "alpha": 82.54, "beta": 84.25, "gamma": 74.63}, "sites": [["K", "1a", 0, 0, 0], ["Al", "1c", 0, 0.5, 0], ["H", "2i", 0.1224, 0.7878, 0.4156], ["H", "2i", 0.3093, 0.9965, 0.616], ["P", "2i", 0.3156, 0.2368, 0.3175], ["P", "2i", 0.4214, 0.6085, 0.2294], ["O", "2i", 0.1667, 0.2779, 0.1478], ["O", "2i", 0.1638, 0.1614, 0.4794], ["O", "2i", 0.2483, 0.629, 0.0709], ["O", "2i", 0.2644, 0.4111, 0.8129], ["O", "2i", 0.3054, 0.7807, 0.3364], ["O", "2i", 0.3696, 0.4319, 0.3606], ["O", "2i", 0.3817, 0.8982, 0.7174]], "relaxed_in": "r²SCAN+rVV10", "starting_structure": "a calculated one from the Materials Project"}, "ground_state": {"method": "r²SCAN+rVV10", "program": "dft", "energy_above_hull_meV_per_atom": 0, "magnetic_order": "none"}, "notes_on_the_results": {"notes": ["Its energy isn't settled. Of the 48 atoms over 5.1 Å away, it moves 1 by more than the 0.5 Å that is allowed. The largest such move is O's 0.70 Å, so the supercell may be too small for it, or the crystal unstable. With both atoms back on their own sites, the supercell doesn't return to the crystal's state, but stays 1.44 eV above it. In a supercell of 120 atoms that repeats every 10.5 Å, the calculation gave 6.94 eV for the exchange of Al–K (5.26 Å). Relaxed again without the swap, the supercell stays 1.44 eV above the undistorted crystal, so the swap is set against the undistorted one, with only 0.05 eV taken off for that. A lone swap's energy in this crystal may be very different, so nothing here counts as a value. A learned potential (PET-OMat) gave DFT its first guess. Al–K (3.69 Å) doesn't count, since on relaxing one of the two atoms goes back to its own site. But the exchange of Al–K (3.69 Å) then leaves another defect, with an atom of K 3.9 Å from the nearest K site. That takes only about 4.9 eV, on the relaxation's k-points and with no further check, so the crystal may disorder more easily than its swap suggests."]}, "run_times": {"this_property": ["The learned potential PET-OMat, relaxations of a supercell with an antisite pair, 2 runs (120 atoms, 1 defect position): 2.7 to 4.9 min each on 16 vCPUs.", "r²SCAN+rVV10 relaxation in a fixed cell, 3 runs (120 atoms, 8 k-points): from 89 s (14 steps) to 2.2 min (13 steps) on 16 vCPUs (Intel Xeon), summing to 5.3 min.", "r²SCAN+rVV10 single point, 8 runs: from 5 s (24 atoms, 90 k-points) to 2.0 min (120 atoms, 8 k-points, spin-polarised) on 16 vCPUs, summing to 8.8 min.", "Together these used 5.8 vCPU-hours.", "Its runs, timed or not, include those on the perfect crystal."]}}